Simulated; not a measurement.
{"formula": "Ni4GeVO8", "space_group": "I-4m2", "property": "altermagnetism and spin splitting", "method": {"name": "r²SCAN+U (U = 2.4 eV on Ni and 1 eV on V)", "program": "dft", "known_error": "Its classing of a given order agreed with a second analysis for all 137 antiferromagnets in our tests, so it is as sure as the calculated order and structure."}, "notes": ["These values belong to the calculated collinear order, which may well not be the real one, and another order would have others.", "The remaining notes are on the crystal's structure and ground state.", "In our tests on oxides, the gap in r²SCAN with a U missed measured ones by 0.5 eV on average, and was about as often too wide as too narrow.", "r²SCAN+U can choose the wrong magnetic order, or give one to a crystal that really has none.", "With a U, an order of the d orbitals can distort a crystal far more than it really does."], "caution": "The crystal's structure or ground state is in some doubt; see the notes after the results.", "values": {"is_altermagnet": false, "largest_spin_moment_within_a_sphere_μB": 1.68}, "structure": {"cell": {"a": 5.819, "c": 8.326}, "sites": [["Ni", "8i", 0.249, 0, 0.3756], ["Ge", "2a", 0, 0, 0], ["V", "2c", 0, 0.5, 0.25], ["O", "8i", 0.2482, 0, 0.1257], ["O", "8i", 0.2491, 0, 0.6223]], "relaxed_in": "r²SCAN+U (U = 2.4 eV on Ni and 1 eV on V)", "starting_structure": "a guess, made by putting other elements into another crystal's structure, and relaxing or resizing it with learned potentials"}, "ground_state": {"method": "r²SCAN+U", "program": "dft", "energy_above_hull_meV_per_atom": 8, "magnetic_order": "antiferromagnetic", "kind_of_order_is_decided_in_this_method": false}, "notes_on_the_results": {"notes": ["In the calculated order, spins are parallel out to 2.90 Å, and opposed in 2/3 of the Ni–Ni pairs at 2.92 Å and in none at 2.94 Å. The real crystal's pattern can be another.", "It isn't an altermagnet, since a translation takes one spin's atoms to the other's, which makes the two spins' bands the same at every k-point. None of the orders that were searched is one.", "The remaining notes are on the crystal's structure and ground state.", "The crystal's structure is within 0.1 Å of space group F-43m.", "The crystal's relaxation began in space group F-43m with 14 atoms in the primitive cell, and didn't keep that symmetry.", "The magnetic order is undecided, since the states that were compared may fill their orbitals differently."]}}